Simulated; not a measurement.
{"formula": "Ca2B5O9Cl·H2O", "space_group": "P1", "property": "band gap", "method": {"name": "HSE06, without phonons or spin–orbit coupling, but for the values that name the coupling", "program": "dft"}, "notes": ["Coordinates of k are in the reciprocal axes of the conventional cell."], "values": {"band_gap_eV": 7.06, "gap_type": "indirect", "valence_top_at": "zone-boundary point k = (0.5, 0.5, 0)", "conduction_bottom_at": "Γ", "least_direct_gap_eV": 7.15, "least_direct_gap_at": "Γ", "band_gap_with_spin_orbit_eV": 7.06}, "structure": {"cell": {"a": 6.292, "b": 6.48, "c": 17.49, "alpha": 84.04, "beta": 79.78, "gamma": 61.06}, "sites": [["Ca", "1a", 0, 0, 0], ["Ca", "1a", 0.0332, 0.4688, 0.152], ["Ca", "1a", 0.2106, 0.9092, 0.6691], ["Ca", "1a", 0.3111, 0.0375, 0.3379], ["Ca", "1a", 0.3616, 0.4742, 0.4852], ["Ca", "1a", 0.704, 0.4557, 0.8187], ["H", "1a", -0.0272, 0.9532, 0.1727], ["H", "1a", 0.4523, 0.9931, 0.8398], ["H", "1a", 0.6468, 0.937, 0.5115], ["H", "1a", 0.7347, 0.8868, 0.8303], ["H", "1a", 0.7218, 0.9881, 0.1545], ["H", "1a", 0.8223, 0.0448, 0.4972], ["B", "1a", 0.1515, 0.4347, 0.8604], ["B", "1a", 0.2361, 0.5876, 0.3276], ["B", "1a", 0.262, 0.4282, 0.7106], ["B", "1a", 0.371, 0.3228, 0.9707], ["B", "1a", 0.465, 0.4745, 0.1938], ["B", "1a", 0.5182, 0.8781, 0.9978], ["B", "1a", 0.5694, 0.4773, 0.0437], ["B", "1a", 0.6096, 0.0303, 0.6662], ["B", "1a", 0.6847, 0.364, 0.3035], ["B", "1a", 0.6819, 0.3642, 0.661], ["B", "1a", 0.7921, 0.4867, 0.5273], ["B", "1a", 0.829, 0.9197, 0.3348], ["B", "1a", 0.8848, 0.5143, 0.3775], ["B", "1a", 0.9066, 0.5894, 0.6365], ["B", "1a", 0.9232, 0.5454, 0.9934], ["O", "1a", 0.0719, 0.8466, 0.3347], ["O", "1a", 0.1112, 0.4459, 0.7863], ["O", "1a", 0.109, 0.6049, 0.6568], ["O", "1a", 0.1365, 0.4593, 0.3834], ["O", "1a", 0.151, 0.507, 0.0131], ["O", "1a", 0.2571, 0.5209, 0.2469], ["O", "1a", 0.3487, 0.1025, 0.9827], ["O", "1a", 0.3636, 0.1852, 0.6813], ["O", "1a", 0.3702, 0.3801, 0.8838], ["O", "1a", 0.4293, 0.7203, 0.0112], ["O", "1a", 0.434, 0.4641, 0.1198], ["O", "1a", 0.4649, 0.546, 0.3472], ["O", "1a", 0.4588, 0.4823, 0.7173], ["O", "1a", 0.5899, 0.3029, 0.9918], ["O", "1a", 0.6038, 0.8563, 0.8216], ["O", "1a", 0.6274, 0.4464, 0.5814], ["O", "1a", 0.6617, 0.0723, 0.4888], ["O", "1a", 0.6641, 0.1416, 0.3153], ["O", "1a", 0.6649, 0.81, 0.6475], ["O", "1a", 0.6823, 0.4223, 0.2175], ["O", "1a", 0.7402, 0.7616, 0.3493], ["O", "1a", 0.7581, 0.4841, 0.4533], ["O", "1a", 0.7612, 0.8058, 0.9967], ["O", "1a", 0.7793, 0.1035, 0.6664], ["O", "1a", 0.8198, 0.4242, 0.0506], ["O", "1a", 0.871, 0.4026, 0.6806], ["O", "1a", 0.904, 0.3459, 0.3236], ["O", "1a", 0.8998, 0.9033, 0.1389], ["O", "1a", 0.9494, 0.467, 0.9142], ["O", "1a", 0.9575, 0.5397, 0.5503], ["Cl", "1a", 0.0408, 0.9708, 0.835], ["Cl", "1a", 0.2143, 0.9561, 0.5041], ["Cl", "1a", 0.3512, 1.0015, 0.1783]], "relaxed_in": "r²SCAN", "starting_structure": "a measured one from the Crystallography Open Database"}, "ground_state": {"method": "r²SCAN", "program": "dft", "energy_above_hull_meV_per_atom": 0, "band_gap_eV": 5.95, "magnetic_order": "none"}, "notes_on_the_results": {"notes": ["Spin–orbit coupling doesn't change the gap in r²SCAN on this structure, and so is taken not to change HSE06's."], "on_the_method": {"known_error": "In our tests on 19 crystals other than halides to which it gave over 6 eV, HSE06 missed the measured gap, mostly an edge of absorption, by 0.65 eV on average, and was usually too narrow."}}, "run_times": {"this_property": ["HSE06 single point with band energies (60 atoms, 9 k-points, bands at 7 k-points): 51 s on 16 vCPUs (AMD EPYC).", "r²SCAN+SOC single point with band energies (60 atoms, 24 k-points, with a search for the band edges over many further k-points): 5.2 min on 16 vCPUs (Intel Xeon).", "Together these used 98 vCPU-minutes.", "Of these, the runs added for a study of the band edges with spin–orbit coupling (methods run: r²SCAN+SOC) used 84 vCPU-minutes.", "A calculation may also rest on runs that weren't added for it."]}}